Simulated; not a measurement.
{"material": "amorphous Ta₀.₉Sr₀.₁O₂.₃₅ on Si", "family": "amorphous insulators on silicon, germanium and other cubic channels", "design": {"channel": "Si", "host": "Ta", "guest": "Sr", "share": 0.1, "nitrogen": 0}, "what": "one periodic stack of amorphous Ta₀.₉Sr₀.₁O₂.₃₅ and Si(001), with two interfaces", "formula": "Sr3Ta28O89Si88", "method": "A stack is periodic, with two abrupt interfaces on Si(001), and has no native oxide, interlayer, hydrogen or fixed charge. The insulator has just enough extra anions to take the electrons of the faces' cut bonds. The insulator was melted and quenched between the faces by the learned potential PET-MAD, with every mass set to 25 u, under restraints that keep the channel whole, its back bonds free of anions, the anions apart and the film unpolarised. Then r²SCAN relaxed it for up to about eight steps at one k-point, with the channel's inner planes held, and lined up the two sides by the potentials at their atoms. The insulator's edges are medians over 6 cells of the glass alone, which PET-MAD quenched and r²SCAN relaxed. They are from PBE0 with 1/ε∞ of exact exchange, in one snapshot of PET-MAD's zero-point and 300 K vibrations. The channel's edges are HSE06's at r²SCAN's lattice, with the valence edge raised as spin–orbit coupling raises r²SCAN's. The code is our DFT code, but for the channel's lattice and spin–orbit shift and the glass's ε∞, which are VASP's.", "check_against_measurements": {"summary": "This method failed its check, against internal photoemission from one group on 12 channels and photoemission from seven groups on silicon. Between channels, a change in the insulator's conduction edge over the channel's valence edge was 0.68 eV off (root mean square), where 0.5 was allowed and predicting no change gives 0.70. A change of insulator was 0.69 eV off for electrons, against 0.64, and 0.87 for holes, against 0.92. Without silica, both were about twice as far off as predicting no change. Against internal photoemission, the conduction edges of insulators other than silica lay 0.5 eV too low on silicon, on average, and 0.5 eV too high on germanium. Barriers for holes were 0.7 eV too high on average, and Al₂O₃'s and HfO₂'s on silicon 0.9 to 2.3 eV too high. Nine of the alloy channels weren't compared, SiGe among them. The channel's gap, which the barrier for electrons subtracts, is unchecked, as are the density, the permittivity and the bonds.", "properties": {}}, "caveats": ["The potential feels no long-range field, and it sets where the ions near the interface end up, and so the interface's dipole. Melting eight pairs again in r²SCAN moved their mean barriers by up to 0.7 eV, and the standard errors leave that out.", "A stack has a gap if r²SCAN gives it over 0.3 eV at its one k-point. The others are averaged in, and the mean is unsound if they are the majority.", "By our own rule, a cell is partly crystallised if its cations' strongest Bragg peak is over half a perfect crystal's. Glassy ones have 0.15 to 0.4 of it, and some lie between.", "The hybrid's gaps of these glasses can miss those of real films by about 2 eV either way. Silica's is 9.9 eV against a measured 8.9 (Afanas'ev and Stesmans, 2000)."], "against_photoemission": "This very pair wasn't compared. In the check's Ta₂O₅ on Si, the barrier for holes is 0.53 eV above one group's measured value. This design may miss by another amount.", "this_stack": {"electron_barrier_ev": 0.944, "hole_barrier_ev": 3.672, "r2scan_gap_at_one_k_point_ev": 1.098}, "mean_of_all_stacks": {"electron_barrier_ev": 0.849, "hole_barrier_ev": 3.768, "percent_with_a_gap": 90.0}, "partly_crystallised": false, "strongest_bragg_peak_of_the_cations": 0.289, "mean_atom_of_the_channel_faces": {"bonds_to_insulator_anions": 2.062, "bonds_to_insulator_cations": 0.0, "bonds_along_the_face": 0.0, "share_with_under_four_bonds": 0.0}, "largest_force_left_ev_angstrom": 0.159, "quench_ps": 14.1, "structure_from_learned_potential": {"lattice_angstrom": [[10.88, 0.0, 0.0], [0.0, 10.88, 0.0], [0.0, 0.0, 31.505]], "sites_fractional": [["Si", 0.0123, 0.0637, 0.4309], ["Si", 0.2587, 0.2257, 0.4335], ["Si", 0.0421, 0.5104, 0.4324], ["Si", 0.2287, 0.736, 0.4292], ["Si", 0.5299, 0.0225, 0.4324], ["Si", 0.7296, 0.2289, 0.4267], ["Si", 0.448, 0.4496, 0.436], ["Si", 0.7711, 0.7661, 0.4388], ["Si", 0.1412, 0.3716, 0.3857], ["Si", 0.3834, 0.1184, 0.3858], ["Si", 0.1172, 0.8895, 0.3928], ["Si", 0.371, 0.617, 0.3907], ["Si", 0.6123, 0.3749, 0.3911], ["Si", 0.8682, 0.1303, 0.3819], ["Si", 0.6351, 0.8732, 0.3918], ["Si", 0.8803, 0.6211, 0.3952], ["Si", 0.0032, 0.2567, 0.3439], ["Si", 0.2491, 0.9972, 0.3458], ["Si", 0.9968, 0.7531, 0.3486], ["Si", 0.2529, 0.5025, 0.3432], ["Si", 0.5, 0.2508, 0.3442], ["Si", 0.7477, 0.9947, 0.3439], ["Si", 0.5023, 0.7483, 0.3487], ["Si", 0.7489, 0.5012, 0.3492], ["Si", 0.125, 0.125, 0.3022], ["Si", 0.375, 0.375, 0.3022], ["Si", 0.125, 0.625, 0.3022], ["Si", 0.375, 0.875, 0.3022], ["Si", 0.625, 0.125, 0.3022], ["Si", 0.875, 0.375, 0.3022], ["Si", 0.625, 0.625, 0.3022], ["Si", 0.875, 0.875, 0.3022], ["Si", 0.0, 0.0, 0.259], ["Si", 0.25, 0.25, 0.259], ["Si", 0.0, 0.5, 0.259], ["Si", 0.25, 0.75, 0.259], ["Si", 0.5, 0.0, 0.259], ["Si", 0.75, 0.25, 0.259], ["Si", 0.5, 0.5, 0.259], ["Si", 0.75, 0.75, 0.259], ["Si", 0.125, 0.375, 0.2158], ["Si", 0.375, 0.125, 0.2158], ["Si", 0.125, 0.875, 0.2158], ["Si", 0.375, 0.625, 0.2158], ["Si", 0.625, 0.375, 0.2158], ["Si", 0.875, 0.125, 0.2158], ["Si", 0.625, 0.875, 0.2158], ["Si", 0.875, 0.625, 0.2158], ["Si", 0.0, 0.25, 0.1727], ["Si", 0.25, 0.0, 0.1727], ["Si", 0.0, 0.75, 0.1727], ["Si", 0.25, 0.5, 0.1727], ["Si", 0.5, 0.25, 0.1727], ["Si", 0.75, 0.0, 0.1727], ["Si", 0.5, 0.75, 0.1727], ["Si", 0.75, 0.5, 0.1727], ["Si", 0.125, 0.125, 0.1295], ["Si", 0.375, 0.375, 0.1295], ["Si", 0.125, 0.625, 0.1295], ["Si", 0.375, 0.875, 0.1295], ["Si", 0.625, 0.125, 0.1295], ["Si", 0.875, 0.375, 0.1295], ["Si", 0.625, 0.625, 0.1295], ["Si", 0.875, 0.875, 0.1295], ["Si", 0.0054, 0.9966, 0.0863], ["Si", 0.2554, 0.2427, 0.0858], ["Si", 0.0067, 0.4981, 0.0876], ["Si", 0.2473, 0.7487, 0.0841], ["Si", 0.4996, 0.0031, 0.0864], ["Si", 0.7427, 0.2496, 0.0861], ["Si", 0.4985, 0.5012, 0.085], ["Si", 0.7494, 0.7499, 0.0871], ["Si", 0.1257, 0.3668, 0.0446], ["Si", 0.3896, 0.1318, 0.0414], ["Si", 0.1282, 0.8774, 0.0385], ["Si", 0.3711, 0.6211, 0.0402], ["Si", 0.6186, 0.3738, 0.0402], ["Si", 0.8695, 0.1176, 0.0475], ["Si", 0.6253, 0.8763, 0.0445], ["Si", 0.886, 0.6306, 0.0471], ["Si", 0.9713, 0.2609, 0.0073], ["Si", 0.2857, 0.9848, 0.0002], ["Si", 0.9732, 0.7727, 0.9979], ["Si", 0.2589, 0.4718, 0.999], ["Si", 0.4972, 0.3312, 0.9776], ["Si", 0.7697, 0.9806, 0.0018], ["Si", 0.4829, 0.7728, 0.002], ["Si", 0.7829, 0.4825, 0.0091], ["O", 0.6797, 0.6697, 0.6962], ["Ta", 0.6856, 0.9286, 0.6286], ["O", 0.7317, 0.9353, 0.771], ["Ta", 0.07, 0.5522, 0.704], ["O", 0.4364, 0.3985, 0.6667], ["O", 0.9299, 0.5436, 0.6742], ["O", 0.5986, 0.2242, 0.8602], ["O", 0.927, 0.27, 0.6353], ["O", 0.489, 0.662, 0.6386], ["O", 0.3516, 0.3617, 0.9831], ["O", 0.8692, 0.8516, 0.4651], ["O", 0.5817, 0.525, 0.8103], ["O", 0.5397, 0.4416, 0.9436], ["O", 0.3921, 0.3656, 0.8371], ["Ta", 0.2755, 0.0247, 0.6791], ["O", 0.1218, 0.0153, 0.8624], ["O", 0.7342, 0.5891, 0.8842], ["Ta", 0.2137, 0.1912, 0.5743], ["O", 0.4853, 0.631, 0.8851], ["Sr", 0.8299, 0.5956, 0.6063], ["O", 0.2266, 0.6956, 0.8953], ["O", 0.5124, 0.2942, 0.7736], ["O", 0.1788, 0.4581, 0.6712], ["O", 0.9877, 0.4506, 0.9123], ["O", 0.2564, 0.3453, 0.5995], ["Ta", 0.3544, 0.6917, 0.8552], ["Ta", 0.4298, 0.4532, 0.7808], ["O", 0.0806, 0.1037, 0.598], ["O", 0.8534, 0.485, 0.8132], ["O", 0.7912, 0.2548, 0.9149], ["O", 0.4923, 0.6864, 0.5534], ["O", 0.2711, 0.1054, 0.4667], ["Ta", 0.4104, 0.9061, 0.7721], ["O", 0.3747, 0.1204, 0.8741], ["O", 0.0018, 0.1971, 0.9611], ["O", 0.1329, 0.6268, 0.4495], ["O", 0.8353, 0.0045, 0.8396], ["O", 0.0294, 0.1585, 0.7754], ["O", 0.9552, 0.0748, 0.4802], ["Ta", 0.9591, 0.8936, 0.5175], ["O", 0.0873, 0.2025, 0.4404], ["O", 0.0248, 0.9075, 0.7888], ["O", 0.33, 0.5903, 0.8097], ["O", 0.8788, 0.3746, 0.9938], ["O", 0.6792, 0.7082, 0.4755], ["O", 0.4716, 0.9689, 0.4765], ["O", 0.3032, 0.1514, 0.6365], ["Ta", 0.0212, 0.5101, 0.8038], ["Sr", 0.8341, 0.3474, 0.6961], ["O", 0.889, 0.2505, 0.5457], ["O", 0.6823, 0.4548, 0.6551], ["Sr", 0.1849, 0.6784, 0.5308], ["O", 0.6337, 0.1262, 0.4461], ["O", 0.287, 0.1709, 0.794], ["O", 0.5535, 0.7225, 0.9595], ["O", 0.2816, 0.4064, 0.753], ["O", 0.2167, 0.2189, 0.7061], ["O", 0.3278, 0.0972, 0.5466], ["Ta", 0.9654, 0.28, 0.909], ["O", 0.6296, 0.9993, 0.8849], ["Ta", 0.9069, 0.1519, 0.5951], ["O", 0.1236, 0.9707, 0.7014], ["Ta", 0.5616, 0.5538, 0.6769], ["Ta", 0.9741, 0.2622, 0.4927], ["O", 0.7759, 0.6848, 0.7735], ["O", 0.156, 0.2558, 0.9032], ["O", 0.2614, 0.6757, 0.5999], ["O", 0.5358, 0.9072, 0.6037], ["O", 0.1907, 0.5267, 0.9563], ["O", 0.9636, 0.202, 0.8571], ["O", 0.5265, 0.805, 0.7546], ["O", 0.3807, 0.8739, 0.9864], ["Ta", 0.9933, 0.0501, 0.8214], ["Ta", 0.0872, 0.5986, 0.915], ["O", 0.8924, 0.9912, 0.5591], ["O", 0.0145, 0.4296, 0.4763], ["Ta", 0.5948, 0.6108, 0.5157], ["Ta", 0.1736, 0.2667, 0.7664], ["O", 0.4993, 0.5034, 0.4815], ["O", 0.5188, 0.0279, 0.8046], ["Ta", 0.7432, 0.8065, 0.7292], ["O", 0.7436, 0.5582, 0.9669], ["O", 0.1283, 0.9239, 0.5106], ["Ta", 0.2256, 0.1049, 0.8991], ["O", 0.0243, 0.414, 0.743], ["O", 0.3201, 0.8941, 0.6459], ["O", 0.9717, 0.7408, 0.5412], ["O", 0.669, 0.9173, 0.6872], ["O", 0.0064, 0.7087, 0.9505], ["O", 0.5218, 0.2093, 0.9484], ["O", 0.3361, 0.8617, 0.5508], ["Ta", 0.4585, 0.2135, 0.825], ["O", 0.7605, 0.0877, 0.6203], ["O", 0.91, 0.822, 0.7166], ["Ta", 0.7196, 0.6071, 0.8228], ["Ta", 0.6521, 0.1491, 0.9141], ["O", 0.0565, 0.64, 0.7633], ["Ta", 0.6713, 0.9437, 0.8277], ["Ta", 0.3113, 0.9639, 0.5028], ["O", 0.118, 0.3729, 0.8152], ["Ta", 0.2883, 0.3293, 0.6598], ["O", 0.3881, 0.0186, 0.7232], ["O", 0.7184, 0.0538, 0.961], ["O", 0.4939, 0.5334, 0.7325], ["O", 0.2363, 0.0356, 0.9536], ["O", 0.6625, 0.7782, 0.8381], ["O", 0.0483, 0.6033, 0.8537], ["Ta", 0.3936, 0.7749, 0.6023], ["O", 0.7787, 0.8009, 0.6132], ["O", 0.1264, 0.2529, 0.5276], ["O", 0.1297, 0.7131, 0.6926], ["O", 0.8206, 0.284, 0.4633], ["Ta", 0.0853, 0.83, 0.7363], ["O", 0.3833, 0.8453, 0.8324], ["O", 0.3497, 0.3416, 0.4511], ["O", 0.2518, 0.8372, 0.759], ["Ta", 0.6147, 0.5881, 0.9276], ["O", 0.8692, 0.8754, 0.986], ["O", 0.293, 0.7988, 0.4703], ["O", 0.7079, 0.5313, 0.5458]]}, "structure_after_r2scan": {"lattice_angstrom": [[10.88, 0.0, 0.0], [0.0, 10.88, 0.0], [0.0, 0.0, 31.505]], "sites_fractional": [["Si", 0.9907, 0.0646, 0.4323], ["Si", 0.2818, 0.2332, 0.4288], ["Si", 0.038, 0.5134, 0.4326], ["Si", 0.2234, 0.7405, 0.4278], ["Si", 0.5285, 0.0216, 0.43], ["Si", 0.7216, 0.2317, 0.426], ["Si", 0.4566, 0.4609, 0.434], ["Si", 0.7699, 0.7644, 0.4381], ["Si", 0.137, 0.362, 0.3903], ["Si", 0.3908, 0.1154, 0.3825], ["Si", 0.1107, 0.8961, 0.3932], ["Si", 0.3667, 0.62, 0.39], ["Si", 0.6139, 0.3813, 0.3897], ["Si", 0.8578, 0.1308, 0.381], ["Si", 0.6338, 0.8699, 0.3918], ["Si", 0.8796, 0.6214, 0.3945], ["Si", 0.0013, 0.2533, 0.3444], ["Si", 0.2476, 0.9972, 0.3455], ["Si", 0.9969, 0.755, 0.3483], ["Si", 0.2479, 0.4958, 0.3448], ["Si", 0.5037, 0.2535, 0.343], ["Si", 0.7433, 0.9922, 0.3432], ["Si", 0.5007, 0.7469, 0.3481], ["Si", 0.7507, 0.5025, 0.3479], ["Si", 0.125, 0.125, 0.3022], ["Si", 0.375, 0.375, 0.3022], ["Si", 0.125, 0.625, 0.3022], ["Si", 0.375, 0.875, 0.3022], ["Si", 0.625, 0.125, 0.3022], ["Si", 0.875, 0.375, 0.3022], ["Si", 0.625, 0.625, 0.3022], ["Si", 0.875, 0.875, 0.3022], ["Si", 0.0, 0.0, 0.259], ["Si", 0.25, 0.25, 0.259], ["Si", 0.0, 0.5, 0.259], ["Si", 0.25, 0.75, 0.259], ["Si", 0.5, 0.0, 0.259], ["Si", 0.75, 0.25, 0.259], ["Si", 0.5, 0.5, 0.259], ["Si", 0.75, 0.75, 0.259], ["Si", 0.125, 0.375, 0.2158], ["Si", 0.375, 0.125, 0.2158], ["Si", 0.125, 0.875, 0.2158], ["Si", 0.375, 0.625, 0.2158], ["Si", 0.625, 0.375, 0.2158], ["Si", 0.875, 0.125, 0.2158], ["Si", 0.625, 0.875, 0.2158], ["Si", 0.875, 0.625, 0.2158], ["Si", 0.0, 0.25, 0.1727], ["Si", 0.25, 0.0, 0.1727], ["Si", 0.0, 0.75, 0.1727], ["Si", 0.25, 0.5, 0.1727], ["Si", 0.5, 0.25, 0.1727], ["Si", 0.75, 0.0, 0.1727], ["Si", 0.5, 0.75, 0.1727], ["Si", 0.75, 0.5, 0.1727], ["Si", 0.125, 0.125, 0.1295], ["Si", 0.375, 0.375, 0.1295], ["Si", 0.125, 0.625, 0.1295], ["Si", 0.375, 0.875, 0.1295], ["Si", 0.625, 0.125, 0.1295], ["Si", 0.875, 0.375, 0.1295], ["Si", 0.625, 0.625, 0.1295], ["Si", 0.875, 0.875, 0.1295], ["Si", 0.0046, 0.9975, 0.0864], ["Si", 0.2574, 0.2415, 0.0855], ["Si", 0.0065, 0.4989, 0.0875], ["Si", 0.2465, 0.7501, 0.0845], ["Si", 0.4974, 0.0048, 0.0865], ["Si", 0.7423, 0.2507, 0.0859], ["Si", 0.4988, 0.5017, 0.085], ["Si", 0.75, 0.7503, 0.0872], ["Si", 0.1281, 0.3686, 0.0447], ["Si", 0.397, 0.1396, 0.0395], ["Si", 0.1302, 0.8815, 0.0386], ["Si", 0.372, 0.6243, 0.0408], ["Si", 0.6225, 0.3794, 0.0398], ["Si", 0.8708, 0.1204, 0.0473], ["Si", 0.6262, 0.879, 0.0453], ["Si", 0.8883, 0.6338, 0.0467], ["Si", 0.9734, 0.2645, 0.0073], ["Si", 0.2895, 0.9884, 0.0015], ["Si", 0.9749, 0.7785, 0.9991], ["Si", 0.261, 0.4761, 0.9996], ["Si", 0.4999, 0.3365, 0.979], ["Si", 0.7698, 0.9831, 0.0025], ["Si", 0.4841, 0.7759, 0.0033], ["Si", 0.7863, 0.4873, 0.0085], ["O", 0.6753, 0.6864, 0.695], ["Ta", 0.6767, 0.938, 0.6267], ["O", 0.7325, 0.9487, 0.77], ["Ta", 0.0728, 0.5667, 0.7024], ["O", 0.4383, 0.4106, 0.6627], ["O", 0.9347, 0.5564, 0.6716], ["O", 0.6013, 0.2307, 0.86], ["O", 0.9203, 0.2665, 0.637], ["O", 0.4796, 0.6761, 0.6385], ["O", 0.3537, 0.3688, 0.9822], ["O", 0.8693, 0.8472, 0.4646], ["O", 0.5877, 0.5346, 0.8095], ["O", 0.5408, 0.4492, 0.9441], ["O", 0.396, 0.3781, 0.8374], ["Ta", 0.2721, 0.0372, 0.6769], ["O", 0.1187, 0.0255, 0.8633], ["O", 0.7365, 0.6004, 0.8832], ["Ta", 0.2059, 0.2031, 0.5718], ["O", 0.4921, 0.6464, 0.884], ["Sr", 0.8448, 0.6117, 0.6005], ["O", 0.2316, 0.7013, 0.8943], ["O", 0.5139, 0.3027, 0.7741], ["O", 0.1848, 0.4746, 0.6703], ["O", 0.9918, 0.4604, 0.9117], ["O", 0.2489, 0.3571, 0.5978], ["Ta", 0.3602, 0.7037, 0.8544], ["Ta", 0.4363, 0.4627, 0.78], ["O", 0.0786, 0.1137, 0.597], ["O", 0.8578, 0.4995, 0.8117], ["O", 0.7938, 0.2586, 0.9148], ["O", 0.4859, 0.6974, 0.5529], ["O", 0.2529, 0.1181, 0.4626], ["Ta", 0.41, 0.9221, 0.7708], ["O", 0.372, 0.1298, 0.8728], ["O", 0.0038, 0.202, 0.9606], ["O", 0.1309, 0.6288, 0.449], ["O", 0.8339, 0.023, 0.8389], ["O", 0.0334, 0.1719, 0.7756], ["O", 0.9402, 0.0684, 0.4824], ["Ta", 0.9532, 0.8975, 0.5175], ["O", 0.04, 0.2118, 0.4398], ["O", 0.0231, 0.9214, 0.7885], ["O", 0.3395, 0.6014, 0.8088], ["O", 0.8816, 0.3781, 0.9928], ["O", 0.6752, 0.7146, 0.4754], ["O", 0.46, 0.9783, 0.4739], ["O", 0.3023, 0.1634, 0.6349], ["Ta", 0.0261, 0.5253, 0.8031], ["Sr", 0.8332, 0.3633, 0.6948], ["O", 0.8786, 0.2543, 0.5465], ["O", 0.6855, 0.474, 0.6522], ["Sr", 0.1809, 0.6889, 0.5285], ["O", 0.6272, 0.1275, 0.4448], ["O", 0.2893, 0.1831, 0.7921], ["O", 0.556, 0.724, 0.961], ["O", 0.2876, 0.4187, 0.7525], ["O", 0.2171, 0.2352, 0.7045], ["O", 0.3176, 0.108, 0.543], ["Ta", 0.9678, 0.2903, 0.9095], ["O", 0.6273, 0.0062, 0.8844], ["Ta", 0.9004, 0.1556, 0.594], ["O", 0.1195, 0.9879, 0.7012], ["Ta", 0.5621, 0.567, 0.6743], ["Ta", 0.9601, 0.2712, 0.4909], ["O", 0.7751, 0.6989, 0.7722], ["O", 0.157, 0.2612, 0.9038], ["O", 0.2536, 0.6877, 0.5981], ["O", 0.5227, 0.9213, 0.605], ["O", 0.1933, 0.5338, 0.9568], ["O", 0.9673, 0.2177, 0.8564], ["O", 0.5255, 0.8212, 0.753], ["O", 0.3841, 0.8775, 0.9864], ["Ta", 0.9945, 0.0644, 0.8214], ["Ta", 0.0925, 0.6081, 0.9158], ["O", 0.8949, 0.9904, 0.5619], ["O", 0.9992, 0.4402, 0.4771], ["Ta", 0.5914, 0.6191, 0.516], ["Ta", 0.1761, 0.2804, 0.7651], ["O", 0.5024, 0.5107, 0.4808], ["O", 0.5199, 0.0413, 0.8029], ["Ta", 0.7425, 0.8206, 0.7281], ["O", 0.75, 0.5608, 0.9651], ["O", 0.1218, 0.9263, 0.5099], ["Ta", 0.2261, 0.1104, 0.9004], ["O", 0.0282, 0.4287, 0.7413], ["O", 0.3094, 0.9044, 0.6442], ["O", 0.9677, 0.7428, 0.5416], ["O", 0.673, 0.9336, 0.6859], ["O", 0.0119, 0.718, 0.9512], ["O", 0.5246, 0.2174, 0.9477], ["O", 0.3314, 0.875, 0.5488], ["Ta", 0.4596, 0.2248, 0.8264], ["O", 0.7466, 0.0959, 0.6156], ["O", 0.91, 0.836, 0.7155], ["Ta", 0.7241, 0.6188, 0.8225], ["Ta", 0.6547, 0.1537, 0.9151], ["O", 0.0587, 0.6546, 0.7622], ["Ta", 0.672, 0.9577, 0.8271], ["Ta", 0.3014, 0.974, 0.5001], ["O", 0.1232, 0.3871, 0.8135], ["Ta", 0.2891, 0.3423, 0.6571], ["O", 0.387, 0.03, 0.7203], ["O", 0.7183, 0.0562, 0.9611], ["O", 0.5038, 0.5355, 0.7308], ["O", 0.2395, 0.0387, 0.9543], ["O", 0.6693, 0.7922, 0.837], ["O", 0.0521, 0.6133, 0.8534], ["Ta", 0.3869, 0.7856, 0.5999], ["O", 0.7635, 0.8075, 0.6095], ["O", 0.1148, 0.2632, 0.5266], ["O", 0.13, 0.7294, 0.6919], ["O", 0.8013, 0.2864, 0.4657], ["Ta", 0.0845, 0.8461, 0.7355], ["O", 0.3852, 0.8576, 0.8308], ["O", 0.3681, 0.3453, 0.4489], ["O", 0.25, 0.8531, 0.7586], ["Ta", 0.6177, 0.5937, 0.928], ["O", 0.8691, 0.8787, 0.9859], ["O", 0.2869, 0.8057, 0.4689], ["O", 0.7044, 0.5424, 0.5469]]}, "definitions": "The barrier for holes is the channel's valence edge less the insulator's, and that for electrons is the insulator's conduction edge less the channel's. By our own rule, the glass's valence edge passes over one filled level for every 20 anions, which in oxides usually puts it 0.2 to 0.7 eV under the highest, and with nitrogen can put it further. Its conduction edge passes over up to as many empty levels that are spread over fewer than ten atoms.", "run_times": ["r²SCAN and HSE06 on the channel's crystal in our DFT code (8 atoms): 26 s on 16 vCPUs (Intel Xeon).", "melt, quench and vibrations of the glass with PET-MAD, 6 runs (97 atoms): 2,061 to 2,220 s each on 4 vCPUs (AMD EPYC).", "r²SCAN relaxation of the glass in our DFT code, 6 runs (97 atoms): 237 to 556 s each on 16 vCPUs (AMD EPYC, Intel Xeon).", "levels of the glass in our DFT code, once with HSE06 and twice with dielectric-dependent PBE0, 6 runs (97 atoms): 220 to 418 s each on 16 vCPUs (AMD EPYC, Intel Xeon).", "melt and quench of the insulator on the channel with PET-MAD, 10 runs (208 atoms): 887 to 1,554 s each on 16 vCPUs (AMD EPYC).", "r²SCAN relaxation of the stack in our DFT code, 10 runs (208 atoms): 85 to 302 s each on 16 vCPUs (AMD EPYC)."]}